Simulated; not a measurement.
{"formula": "Fe2Si", "space_group": "Cmcm", "property": "plasma frequency and Fermi velocity", "method": {"name": "r²SCAN", "program": "The DFT code and BoltzTraP2 26.3.1", "known_error": "In our tests on 28 metals, its plasma frequencies missed the measured ones by 13% in the median and were mostly too high, most of all in the magnets Fe and FeSn, at 1.7 and 2.6 times the measured."}, "notes": ["BoltzTraP2 interpolated the bands from 1283 irreducible k-points. The sums over the Fermi surface are at 300 K, without spin–orbit coupling. The plasma frequency is Drude's, unscreened. All electrons are taken to have one mean free path λ, which isn't calculated. Correlations that make electrons heavier are left out.", "These are the figures of the magnetic order that is given, and can change much with that order.", "The remaining notes are on the crystal's structure and ground state.", "r²SCAN puts the magnetic metals Cr, Fe and Co too low in energy beside many of their compounds, so one that has been made can seem unstable, most of all where that element is among its competing phases.", "r²SCAN can give a metal moments that are too large, or that the real one lacks, and can choose the wrong order."], "caution": "The crystal's structure or ground state is in some doubt; see the notes after the results.", "structure": {"cell": {"a": 3.083, "b": 11.508, "c": 3.854}, "sites": [["Fe", "4c", 0, 0.0703, 0.25], ["Fe", "4c", 0, 0.7398, 0.25], ["Si", "4c", 0, 0.4065, 0.25]], "relaxed_in": "r²SCAN", "starting_structure": "a calculated one from the Alexandria database"}, "values": {"plasma_frequency_eV": 5.45, "rms_fermi_velocity_1e5_m_per_s": 4.4, "resistivity_times_mean_free_path_1e-16_ohm_m2": 8.66, "lowest_plasma_frequency_eV": 5.27, "highest_plasma_frequency_eV": 5.56, "resistivity_times_mean_free_path_along_best_axis_1e-16_ohm_m2": 8.36, "resistivity_times_mean_free_path_along_worst_axis_1e-16_ohm_m2": 8.91, "spin_polarisation_of_current_percent": 46}, "ground_state": {"method": "r²SCAN", "program": "dft", "energy_above_hull_meV_per_atom": 70, "magnetic_order": "ferromagnetic"}, "notes_on_the_results": {"notes": ["The plasma frequency is 5.56 eV along a, 5.52 along c and 5.27 along b, with a root mean square of 5.45.", "The resistivity times λ is 8.36 × 10⁻¹⁶ Ω m² along a, 8.73 along b and 8.91 along c, with a harmonic mean of 8.66.", "The mean plasma frequency is 4.65 eV for the majority spin and 2.84 eV for the minority spin, which add in squares. In these sums the two spins have 0.18 and 0.49 states per eV and atom, with root-mean-square velocities of 7.33 and 2.67 × 10⁵ m/s. With one relaxation time, the current's spin polarisation is 46%, in favour of the majority spin.", "The remaining notes are on the crystal's structure and ground state.", "Another structure of this formula, one from the Materials Project in space group P-3m1, lies 42 meV per atom below the crystal."]}, "run_times": {"this_property": ["r²SCAN single point with band energies, 6 runs (6 atoms, 1,536 k-points, spin-polarised): from 9 s (bands at 484 k-points) to 14 s (bands at 320 k-points) on 16 vCPUs (AMD EPYC), summing to 74 s.", "BoltzTraP2, band interpolation and Boltzmann transport, 3 runs (6 atoms): from 17 s (10 bands, 484 irreducible k-points) to 23 s (11 bands, 1,283 irreducible k-points) on 4 vCPUs (AMD EPYC), summing to 60 s.", "Together these used 24 vCPU-minutes."]}}